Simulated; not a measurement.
{"formula": "NbPd3", "space_group": "I4/mmm", "property": "surface energy and work function", "of": {"face": "(1 0 1)", "termination": "half a plane of Pd, with Pd at 0.88 Å and Nb at 1.75 Å beneath it as cut"}, "method": {"name": "r²SCAN on a slab", "program": "dft", "known_error": "In our r²SCAN tests, work functions were 0.2 eV too low on average and up to 0.7 (37 faces of 16 crystals), and five elements' mean surface energies within 21% of measurement; compounds' are untested."}, "notes": ["The surface stress is rough: in our test on one face of a metal, it went from 0.8 to 1.9 N/m with the mesh and the thickness.", "The cut leaves half of one plane on each side, and a face that ends in a whole plane can have very different values.", "The cut breaks 34.5 Pd–Pd (2.76 to 2.80 Å) and 23.0 Nb–Pd (2.76 to 2.80 Å) bonds per nm², for the two new faces together.", "The slab is bare and stoichiometric. A learned potential (PET-OMat) chose its cut and starting positions, from which r²SCAN relaxed it. A reconstruction may have been missed, and no other thickness was tried."], "structure": {"cell": {"a": 3.901, "c": 8.027}, "sites": [["Nb", "2a", 0, 0, 0], ["Pd", "2b", 0, 0, 0.5], ["Pd", "4d", 0, 0.5, 0.25]], "relaxed_in": "r²SCAN", "starting_structure": "a measured one from the Crystallography Open Database", "slab": {"atoms": 32, "thickness_A": 14.0, "surface_cell": {"a": 3.9, "b": 8.92, "gamma": 90.0}}}, "values": {"surface_energy_J_per_m2": 2.3, "work_function_eV": 4.56, "tensile_surface_stress_averaged_over_directions_N_per_m": 2.6, "outer_atoms_move_out_from_slab_middle_A": {"Pd": -0.11}}, "ground_state": {"method": "r²SCAN", "program": "dft", "energy_above_hull_meV_per_atom": 0, "magnetic_order": "none"}, "notes_on_the_results": {"notes": ["Another cut of this face gives 2.33 J/m², as the mean of its two sides."]}, "run_times": {"this_property": ["The learned potential PET-OMat, first guess at the structure, which DFT may not use (4 atoms): 9 s on 4 vCPUs (AMD EPYC).", "The learned potential PET-OMat, screening and relaxations of candidate slabs, 3 runs (at most 112 atoms): from 23 s (1 face) to 2.0 min (13 faces) on 16 vCPUs (AMD EPYC), summing to 2.8 min.", "r²SCAN relaxation in a fixed cell, 5 runs (cell with vacuum): from 42 s (16 atoms, 100 k-points, 4 steps) to 5.4 min (32 atoms, 49 k-points, 7 steps) on 16 vCPUs, summing to 13 min.", "r²SCAN single point, 5 runs: from 34 s (8 atoms, 1,700 k-points) to 3.2 min (32 atoms, 100 k-points, cell with vacuum) on 16 vCPUs, summing to 6.3 min.", "r²SCAN single point, 5 runs: from 64 s (4 atoms, 3,332 k-points) to 3.5 min (8 atoms, 1,862 k-points) on 4 vCPUs, summing to 10 min.", "Together these used 6.7 vCPU-hours.", "These runs were for 5 cuts of its faces together."]}}